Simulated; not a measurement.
{"series": "Guests put into the same voids of amorphous Ta₂N, in which only the guest changes", "guest": "Nb", "host": "amorphous Ta₂N", "what": "One extra Nb atom, put in turn into each cell's roomiest void and the roomiest that lies 4.5 Å or more from that, and the lowest way that was found out of the place in which it comes to rest. That can be the site of a host atom, which it has pushed away. These are single hops, often uphill or with neighbours moving too, and not a path across the film.", "method": "Plane-wave PAW DFT in our DFT code, in neutral cells at the host's own lattice, with a Gaussian smearing of 0.1 eV and no vibrational terms. r²SCAN relaxed the atoms to about 0.025 eV/Å, and ran climbing-image elastic bands to 0.06, at the one k-point (¼, ¼, ¼) and without the program's default test that a top has only one unstable direction. Its energies are single points with a search for lower electronic states, on a shifted 2×2×2 mesh, with a smooth cutoff centred on 510 eV, and are extrapolated to no smearing. PBEsol and RPBE have the same structures, scaled to the host's volume in that functional, with no relaxation or search of their own, so a very low barrier can come out negative. They start from r²SCAN's state, or for a foreign guest from V to Ni afresh, with a moment on it.", "search": "The learned potential PET-MAD-S 1.6 let the guest fall, up to six times, to any lower state that it found within 2 Å or behind a barrier under 0.3 eV. It then pulled it in up to 16 directions until it rested in a well 2 Å or more away, and relaxed up to six of those paths. r²SCAN ran up to four of the lowest. From r²SCAN's start, another learned potential then made bands to up to 32 points around the guest, and r²SCAN ran up to three of the lowest. Where r²SCAN met a lower start, both searches proposed again from there, for up to six rounds in all. r²SCAN's lowest band from the last start that moves the guest 1.8 Å or more is given, with any that ends in a well preferred. In 1 of the voids a like guest's result pointed to a much lower path or site, so its path, or its whole structure with this guest in its place, was tried too, with more rounds from any lower start. ", "definitions": "The solution energy is the cell's with the guest, less the host's and that of an atom of the guest's element. Where the host relaxed to a lower state once the guest was taken out, that state is the reference (host_settled_by_eV). The barrier is the path's top over its start, and the top over the element is the sum of those two. Any settling of the glass along the path counts in its top and end. Where the guest's resting place includes the chief moves of a still lower state, which the same cell reached once a guest was taken out in another run, that one is the reference (host_settled_in_another_run_by_eV). An element's reference is its crystal, relaxed in each functional: body-centred cubic Nb. A rate is (kT/h) exp(−barrier/kT), with that prefactor assumed, for a guest that is already at the start. It ignores the hop back, and so is no rate of diffusion. Neighbours lie within 0.45 Å of the sum of the two covalent radii. Charges and volumes are Bader's, and are null where the program warned of unstable basins at or beside the guest, and for Be, whose charges proved erratic. Moments are Hirshfeld's, and in a host that is otherwise no magnet a small one on the cell alone may be an artefact. atoms_near lists those within 3.6 Å of the guest, by their x, y and z from it in Å. band is at the one k-point, and gives each image's distance of the guest from its start in Å, and its energy in eV. Of the other bands, an unfinished one was usually stopped as too high, so its top is no saddle, and one to no well ends under 0.05 eV below its top. band's_warnings are the program's own codes. estimated_change_at_a_relaxed_volume_eV comes from the pressures and the bulk modulus, and isn't included in any value.", "lab_check": "This missed its check. It rests on three loose measurements of Cu's activation energy, with a mark of 25% on average. The last probably includes the energy of solution, and our mean top over the element is 58% under it. We found no value that we could use for amorphous Ta–N, Ta–Si–N, Ti–Si–N, W–N or a carbide. In 32 scored cases in metallic glasses the same barrier was on average 53% off, and too low in all. So these single hops' barriers and rates shouldn't be taken for those of long-range diffusion. No solution energy was checked.", "known_errors": "Sites differ, so in nitrides and carbides a case's mean solution energy has a standard error of about 0.24 eV (34% of its typical size), and its mean barrier one of 0.23 eV (18%). In other hosts those are 0.16 eV (26%) and 0.18 eV (16%). A missed path leaves a barrier too high, and a missed site leaves a solution energy too high and usually its barrier too low. A settling of the glass that no run exposed counts as binding, and leaves a solution energy too low. The later rounds of the search lowered the first round's top by over 0.1 eV in 161 of 791 voids. In 5% of hops the motion across the top is chiefly the host's, so the barrier of the guest's own step may differ. In 15 cases, a search twice as hard from another seed moved 90 solution energies by a mean of 0.24 eV (31% of their mean size): 22 down and 14 up by over 0.1 eV, and at worst by 2.0. It moved 88 barriers by a mean of 0.29 eV (22% of their mean size): 22 down and 24 up by over 0.1 eV, and at worst by 2.5. It moved those 15 cases' mean barriers by a mean of 0.16 eV (12% of their mean size). Going from the one k-point to the mesh moved 1309 barriers of voids and vacancies by a mean of 0.05 eV (5% of their mean size), and a 3×3×3 mesh then moved 16 voids' barriers by a mean of 0.02 eV (1% of their mean size). VASP's r²SCAN, on the same structures, differed from 23 barriers by a mean of 0.005 eV (0.5% of their mean size). The test of a top's order left 13 voids' barriers unchanged, 12 of them in metallic glasses. Three more, in trial cells of nitrides, gave no comparison, as the repeat found a lower start. No larger cell was tried.", "the_host": {"cells": "3 periodic cells with no surface, chosen from four or five for a low energy and no strong Bragg peak, though so small a cell can be partly ordered or demixed. Learned potentials quenched them from the melt (NEP89, under 1 GPa, at about 600 K/ps; PET-MAD-S 1.6 at about 3000 K/ps), with springs to keep hot anions from pairing. The learned PET-MAD-S 1.6 annealed each briefly and kept whichever of 460 or more local disturbances, swaps of unlike atoms among them, lowered it, and r²SCAN relaxed it to about zero stress. Such a glass can still settle further, and a deposited film can be more porous, less pure or crystalline.", "atoms_in_a_cell": {"N": 36, "Ta": 72}, "in_r²SCAN_without_spin": {"density_g_cm3": 14.87, "one_cell's_rough_bulk_modulus_GPa": 240, "states_at_the_Fermi_level_per_eV_and_atom": 0.42, "mean_Bader_charges_e": {"N": -1.76, "Ta": 0.88}}}, "over_the_voids": {"solution_energy_eV": {"count": 6, "mean": {"r²SCAN": -0.5, "PBEsol": -0.77, "RPBE": -0.39}, "r²SCAN's_range": [-2.12, 1.42], "r²SCAN's_standard_error": 0.56, "methods'_agreement_beyond_0.05_eV": {"on_each_member's_sign": {"agree": 5, "disagree": 1}, "on_each_pair's_order": {"agree": 14, "disagree": 0, "too_close_to_tell": 1}}}, "barrier_eV": {"count": 6, "mean": {"PBEsol": 3.12, "RPBE": 2.74}, "r²SCAN's_range": [1.68], "r²SCAN's_standard_error": 0.66, "methods'_agreement_beyond_0.05_eV": {"on_each_member's_sign": {"agree": 6, "disagree": 0}, "on_each_pair's_order": {"agree": 15, "disagree": 0}}}, "top_over_the_element_eV": {"count": 6, "mean": {"PBEsol": 2.35, "RPBE": 2.35}, "r²SCAN's_range": [0.34], "r²SCAN's_standard_error": 0.56, "methods'_agreement_beyond_0.05_eV": {"on_each_member's_sign": {"agree": 6, "disagree": 0}, "on_each_pair's_order": {"agree": 15, "disagree": 0}}}}, "voids": [{"cell": 1, "solution_energy_eV": {"r²SCAN": -1.3, "PBEsol": -1.77, "RPBE": -1.24}, "barrier_eV": {"PBEsol": 3.74, "RPBE": 3.26}, "top_over_the_element_eV": {"PBEsol": 1.98, "RPBE": 2.01}, "end_over_start_eV": {"PBEsol": 3.28, "RPBE": 2.82}, "log10_of_the_hop's_rate_per_s": {"100 °C": {"r²SCAN": -33.4, "PBEsol": -37.7, "RPBE": -31.1, "spread": 6.6}, "400 °C": {"r²SCAN": -12.5, "PBEsol": -14.9, "RPBE": -11.2, "spread": 3.7}}, "in_r²SCAN": {"start's_distance_from_the_void_Å": 0.9, "at_the_start": {"neighbours": {"N": {"count": 3, "shortest_Å": 2.16, "mean_Å": 2.22}, "Ta": {"count": 12, "shortest_Å": 2.88, "mean_Å": 3.17}}, "charge_e": 0.94, "volume_Å³": 15.1, "moment_μB": 0.0}, "host_atoms_displaced_over_1_Å_at_the_start": {"N": 3, "Ta": 1}, "rise_in_the_cell's_pressure_on_insertion_GPa": 2.01, "estimated_change_at_a_relaxed_volume_eV": {"solution_energy": -0.08, "barrier": -0.15}, "at_the_top": {"neighbours": {"N": {"count": 3, "shortest_Å": 1.96, "mean_Å": 2.09}, "Ta": {"count": 9, "shortest_Å": 2.62, "mean_Å": 3.11}}, "charge_e": 1.08, "volume_Å³": 15.4, "moment_μB": 0.0}, "moving_most_across_the_top": "the guest", "at_the_end": {"neighbours": {"N": {"count": 4, "shortest_Å": 2.09, "mean_Å": 2.25}, "Ta": {"count": 9, "shortest_Å": 2.54, "mean_Å": 2.98}}, "charge_e": 0.97, "volume_Å³": 14.1, "moment_μB": 0.0}, "jump_Å": 2.83, "neighbours_left_behind": 8, "other_atoms_that_moved_over_1_Å": ["Ta 1.4"], "band": [[0.0, 0.0], [0.1, 0.12], [0.1, 0.34], [0.1, 0.48], [0.4, 0.7], [1.0, 1.46], [1.5, 2.64], [2.1, 3.33], [2.6, 3.05], [2.7, 2.9], [2.8, 2.99]], "band's_warnings": ["neb_end_point"], "other_bands'_tops_eV": ["4.36 (unfinished)", "5.58 (unfinished)", "6.68 (unfinished)"], "moved_with_spin": false, "rise_in_the_cell's_pressure_from_start_to_top_GPa": 1.37}}, {"cell": 1, "doubts": ["Some of these results are doubtful; see the notes after them."], "solution_energy_eV": {"r²SCAN": 0.0, "PBEsol": -0.27, "RPBE": 0.05}, "barrier_eV": {"r²SCAN": 1.68, "PBEsol": 1.82, "RPBE": 1.59}, "top_over_the_element_eV": {"r²SCAN": 1.68, "PBEsol": 1.55, "RPBE": 1.65}, "end_over_start_eV": {"r²SCAN": 0.45, "PBEsol": 0.77, "RPBE": 0.45}, "log10_of_the_hop's_rate_per_s": {"100 °C": {"r²SCAN": -9.8, "PBEsol": -11.7, "RPBE": -8.6, "spread": 3.1}, "400 °C": {"r²SCAN": 0.6, "PBEsol": -0.5, "RPBE": 1.2, "spread": 1.7}}, "in_r²SCAN": {"start's_distance_from_the_void_Å": 0.3, "at_the_start": {"neighbours": {"N": {"count": 3, "shortest_Å": 2.1, "mean_Å": 2.2}, "Ta": {"count": 11, "shortest_Å": 2.69, "mean_Å": 3.05}}, "charge_e": 0.78, "volume_Å³": 14.9, "moment_μB": 0.0}, "host_atoms_displaced_over_1_Å_at_the_start": {}, "rise_in_the_cell's_pressure_on_insertion_GPa": 1.81, "estimated_change_at_a_relaxed_volume_eV": {"solution_energy": -0.07, "barrier": -0.08}, "at_the_top": {"neighbours": {"N": {"count": 3, "shortest_Å": 2.15, "mean_Å": 2.22}, "Ta": {"count": 11, "shortest_Å": 2.63, "mean_Å": 3.08}}, "charge_e": 0.79, "volume_Å³": 15.3, "moment_μB": 0.0, "atoms_near": "N -0.10 1.34 -1.68; N -0.93 -0.59 1.91; N -1.24 -1.12 -1.56; Ta -2.30 -1.27 0.19; Ta 2.37 -0.73 1.00; Ta 0.67 0.66 2.72; Ta -0.84 2.74 -0.34; Ta 2.10 1.41 -1.45; Ta 0.11 -0.29 -2.95; Ta -0.10 -2.93 -1.26; Ta -2.43 0.61 -2.11; Ta 1.51 2.86 1.10; Ta 2.72 -1.57 -1.40; N 3.08 1.47 0.51; Ta -2.37 0.66 2.63"}, "moving_most_across_the_top": "Ta, 2.7 Å from the guest", "at_the_end": {"neighbours": {"N": {"count": 2, "shortest_Å": 2.29, "mean_Å": 2.39}, "Ta": {"count": 10, "shortest_Å": 2.75, "mean_Å": 3.01}}, "charge_e": 0.52, "volume_Å³": 17.2, "moment_μB": 0.0}, "jump_Å": 2.4, "neighbours_left_behind": 8, "other_atoms_that_moved_over_1_Å": ["Ta 2.4"], "band": [[0.0, 0.0], [0.1, 0.73], [0.2, 1.62], [0.3, 1.43], [0.2, 0.86], [0.5, 0.77], [1.4, 1.13], [2.2, 0.37], [2.2, 0.46], [2.2, 0.21], [2.4, 0.31]], "band's_warnings": ["neb_end_point"], "other_bands'_tops_eV": ["1.62", "2.31 (unfinished)", "2.33 (unfinished)", "3.19 (unfinished)"], "moved_with_spin": false, "rise_in_the_cell's_pressure_from_start_to_top_GPa": 0.87}, "notes_on_the_results": {"doubts": ["The motion across the top is chiefly that of other atoms, so the barrier of the hopping atom's own step may differ."]}}, {"cell": 2, "doubts": ["Some of these results are doubtful; see the notes after them."], "solution_energy_eV": {"r²SCAN": 1.42, "PBEsol": 1.4, "RPBE": 1.43}, "barrier_eV": {"r²SCAN": 2.17, "PBEsol": 2.14, "RPBE": 1.86}, "top_over_the_element_eV": {"r²SCAN": 3.59, "PBEsol": 3.54, "RPBE": 3.29}, "end_over_start_eV": {"r²SCAN": 0.79, "PBEsol": 0.64, "RPBE": 0.6}, "log10_of_the_hop's_rate_per_s": {"100 °C": {"r²SCAN": -16.4, "PBEsol": -16.0, "RPBE": -12.2, "spread": 4.2}, "400 °C": {"r²SCAN": -3.1, "PBEsol": -2.8, "RPBE": -0.8, "spread": 2.3}}, "in_r²SCAN": {"start's_distance_from_the_void_Å": 1.6, "at_the_start": {"neighbours": {"N": {"count": 2, "shortest_Å": 2.29, "mean_Å": 2.4}, "Ta": {"count": 11, "shortest_Å": 2.51, "mean_Å": 2.99}}, "charge_e": 0.33, "volume_Å³": 15.7, "moment_μB": 0.0, "atoms_near": "N -0.13 -2.25 -0.44; Ta 2.15 -0.24 1.28; N -2.28 -0.79 0.70; Ta -2.15 0.42 -1.26; Ta -0.61 -1.96 1.75; Ta 0.55 1.61 -2.37; Ta 0.09 -1.42 -2.55; Ta 1.69 2.38 0.29; Ta -2.29 1.05 1.72; Ta 2.70 -0.20 -1.73; Ta 1.87 -2.67 0.07; Ta 0.22 0.92 3.15; N -1.96 -1.58 -2.30; N -1.70 2.40 -1.97; Ta -2.28 -2.68 -0.48"}, "host_atoms_displaced_over_1_Å_at_the_start": {"Ta": 1}, "rise_in_the_cell's_pressure_on_insertion_GPa": 3.15, "estimated_change_at_a_relaxed_volume_eV": {"solution_energy": -0.2, "barrier": -0.07}, "at_the_top": {"neighbours": {"N": {"count": 1, "shortest_Å": 2.23, "mean_Å": 2.23}, "Ta": {"count": 8, "shortest_Å": 2.51, "mean_Å": 2.68}}, "charge_e": -0.2, "volume_Å³": 16.4, "moment_μB": 0.0, "atoms_near": "N -0.93 0.61 -1.94; Ta 2.32 0.95 0.07; Ta -1.41 -1.52 -1.49; Ta -1.94 -0.77 1.56; Ta -1.82 1.84 -0.38; Ta 1.70 -2.00 -0.09; Ta 0.12 2.02 1.90; Ta 0.78 -0.70 2.67; Ta 1.27 -0.10 -2.64; N 1.85 1.77 -1.98; N 1.36 2.90 0.51; N 2.15 0.97 2.26; N -2.03 -2.60 0.53"}, "moving_most_across_the_top": "N, 3.6 Å from the guest", "at_the_end": {"neighbours": {"N": {"count": 3, "shortest_Å": 2.04, "mean_Å": 2.17}, "Ta": {"count": 10, "shortest_Å": 2.39, "mean_Å": 3.04}}, "charge_e": 0.8, "volume_Å³": 15.0, "moment_μB": 0.0}, "jump_Å": 3.43, "neighbours_left_behind": 9, "other_atoms_that_moved_over_1_Å": ["N 2.1", "Ta 2.1", "Ta 1.3"], "band": [[0.0, 0.0], [0.5, 0.83], [1.1, 1.52], [1.2, 1.78], [1.4, 1.9], [1.6, 2.06], [1.8, 2.28], [1.9, 1.57], [2.2, 1.52], [2.9, 0.92], [3.4, 1.05]], "band's_warnings": ["neb_end_point"], "other_bands'_tops_eV": ["2.42 (unfinished)", "2.46 (unfinished)", "2.64 (unfinished)", "2.71 (unfinished)", "2.77 (unfinished)"], "moved_with_spin": false, "rise_in_the_cell's_pressure_from_start_to_top_GPa": 0.51}, "notes_on_the_results": {"doubts": ["The motion across the top is chiefly that of other atoms, so the barrier of the hopping atom's own step may differ."]}}, {"cell": 2, "took_the_site_of_a_host_atom": "N", "solution_energy_eV": {"r²SCAN": 0.57, "PBEsol": 0.29, "RPBE": 0.68}, "end_over_start_eV": {"PBEsol": 2.44, "RPBE": 2.3}, "log10_of_the_hop's_rate_per_s": {"100 °C": {"r²SCAN": -24.6, "PBEsol": -24.3, "RPBE": -20.7, "spread": 3.9}, "400 °C": {"r²SCAN": -7.6, "PBEsol": -7.5, "RPBE": -5.5, "spread": 2.1}}, "host_settled_by_eV": {"r²SCAN": 0.27}, "in_r²SCAN": {"start's_distance_from_the_void_Å": 2.1, "at_the_start": {"neighbours": {"N": {"count": 4, "shortest_Å": 2.2, "mean_Å": 2.25}, "Ta": {"count": 9, "shortest_Å": 2.65, "mean_Å": 2.96}}, "charge_e": 0.97, "volume_Å³": 14.4, "moment_μB": 0.0}, "host_atoms_displaced_over_1_Å_at_the_start": {"N": 3}, "rise_in_the_cell's_pressure_on_insertion_GPa": 1.39, "estimated_change_at_a_relaxed_volume_eV": {"solution_energy": -0.1, "barrier": -0.14}, "at_the_top": {"neighbours": {"N": {"count": 2, "shortest_Å": 2.2, "mean_Å": 2.21}, "Ta": {"count": 11, "shortest_Å": 2.63, "mean_Å": 3.1}}, "charge_e": 0.57, "volume_Å³": 16.6, "moment_μB": 0.0}, "moving_most_across_the_top": "Ta, 3.2 Å from the guest", "at_the_end": {"neighbours": {"N": {"count": 2, "shortest_Å": 2.2, "mean_Å": 2.22}, "Ta": {"count": 11, "shortest_Å": 2.64, "mean_Å": 3.05}}, "charge_e": 0.54, "volume_Å³": 16.0, "moment_μB": 0.0}, "jump_Å": 2.62, "neighbours_left_behind": 6, "other_atoms_that_moved_over_1_Å": ["N 2.1", "N 2.0", "Ta 1.4", "Ta 1.2", "Ta 1.0"], "band": [[0.0, 0.0], [0.6, 0.31], [0.8, 0.49], [0.9, 1.83], [0.9, 1.38], [1.2, 1.74], [1.6, 2.12], [1.8, 2.3], [2.0, 2.23], [2.6, 2.64], [2.6, 2.39]], "other_bands'_tops_eV": ["1.92 (to no well)", "3.69 (unfinished)", "3.72 (unfinished)", "4.19 (unfinished)"], "moved_with_spin": false, "rise_in_the_cell's_pressure_from_start_to_top_GPa": 1.11}}, {"cell": 3, "doubts": ["Some of these results are doubtful; see the notes after them."], "solution_energy_eV": {"r²SCAN": -1.55, "PBEsol": -1.79, "RPBE": -1.35}, "barrier_eV": {"r²SCAN": 1.89, "PBEsol": 1.95, "RPBE": 1.65}, "top_over_the_element_eV": {"r²SCAN": 0.34, "PBEsol": 0.17, "RPBE": 0.3}, "end_over_start_eV": {"r²SCAN": 1.14, "PBEsol": 1.25, "RPBE": 0.84}, "log10_of_the_hop's_rate_per_s": {"100 °C": {"r²SCAN": -12.6, "PBEsol": -13.5, "RPBE": -9.4, "spread": 4.1}, "400 °C": {"r²SCAN": -1.0, "PBEsol": -1.5, "RPBE": 0.8, "spread": 2.3}}, "host_settled_by_eV": {"r²SCAN": 1.31}, "in_r²SCAN": {"start's_distance_from_the_void_Å": 0.1, "at_the_start": {"neighbours": {"N": {"count": 3, "shortest_Å": 2.08, "mean_Å": 2.13}, "Ta": {"count": 11, "shortest_Å": 2.68, "mean_Å": 3.03}}, "charge_e": 0.94, "volume_Å³": 14.0, "moment_μB": 0.0, "atoms_near": "N 1.50 -0.82 1.19; N -1.53 1.29 -0.77; N 1.44 1.34 -0.94; Ta -0.84 -2.30 -1.11; Ta -1.45 2.05 1.18; Ta 2.89 0.47 0.19; Ta 1.19 -0.17 -2.69; Ta -1.88 -0.03 -2.32; Ta 0.29 0.08 2.99; Ta 0.14 -2.41 1.79; Ta -0.07 2.33 -1.94; Ta -2.55 -1.26 1.15; N 0.38 2.35 2.14; Ta 2.21 -2.35 -0.43; N 1.02 -2.42 -2.17; N -3.22 0.69 1.34"}, "host_atoms_displaced_over_1_Å_at_the_start": {"N": 1}, "rise_in_the_cell's_pressure_on_insertion_GPa": 1.28, "estimated_change_at_a_relaxed_volume_eV": {"solution_energy": -0.06, "barrier": -0.07}, "at_the_top": {"neighbours": {"N": {"count": 3, "shortest_Å": 2.07, "mean_Å": 2.32}, "Ta": {"count": 8, "shortest_Å": 2.6, "mean_Å": 2.99}}, "charge_e": 0.88, "volume_Å³": 15.5, "moment_μB": 0.0}, "moving_most_across_the_top": "the guest", "at_the_end": {"neighbours": {"N": {"count": 3, "shortest_Å": 2.02, "mean_Å": 2.04}, "Ta": {"count": 10, "shortest_Å": 2.74, "mean_Å": 3.09}}, "charge_e": 1.14, "volume_Å³": 14.7, "moment_μB": 0.0}, "jump_Å": 2.85, "neighbours_left_behind": 9, "other_atoms_that_moved_over_1_Å": ["Ta 1.3"], "band": [[0.0, 0.0], [0.0, 0.23], [0.0, 0.72], [0.2, 0.57], [0.1, 0.82], [0.4, 0.6], [0.8, 1.31], [1.4, 2.04], [2.0, 1.87], [2.6, 1.64], [2.9, 1.24]], "other_bands'_tops_eV": ["2.04", "5.02 (unfinished)", "5.19 (unfinished)"], "moved_with_spin": false, "rise_in_the_cell's_pressure_from_start_to_top_GPa": 0.78}, "notes_on_the_results": {"doubts": ["The host settled by 1.3 eV around this guest, so its cell is no longer quite the one that other guests met."]}}, {"cell": 3, "took_the_site_of_a_host_atom": "Ta", "solution_energy_eV": {"r²SCAN": -2.12, "PBEsol": -2.47, "RPBE": -1.93}, "barrier_eV": {"PBEsol": 6.29, "RPBE": 5.59}, "top_over_the_element_eV": {"PBEsol": 3.82, "RPBE": 3.66}, "end_over_start_eV": {"PBEsol": 6.14, "RPBE": 5.33}, "log10_of_the_hop's_rate_per_s": {"100 °C": {"r²SCAN": -68.7, "PBEsol": -72.1, "RPBE": -62.5, "spread": 9.6}, "400 °C": {"r²SCAN": -32.1, "PBEsol": -34.0, "RPBE": -28.7, "spread": 5.3}}, "host_settled_in_another_run_by_eV": {"r²SCAN": 1.76}, "in_r²SCAN": {"start's_distance_from_the_void_Å": 2.7, "at_the_start": {"neighbours": {"N": {"count": 3, "shortest_Å": 2.14, "mean_Å": 2.2}, "Ta": {"count": 12, "shortest_Å": 2.89, "mean_Å": 3.23}}, "charge_e": 1.21, "volume_Å³": 15.1, "moment_μB": 0.0}, "host_atoms_displaced_over_1_Å_at_the_start": {"N": 3, "Ta": 1}, "rise_in_the_cell's_pressure_on_insertion_GPa": 1.1, "estimated_change_at_a_relaxed_volume_eV": {"solution_energy": -0.03, "barrier": -0.35}, "at_the_top": {"neighbours": {"N": {"count": 3, "shortest_Å": 2.36, "mean_Å": 2.59}, "Ta": {"count": 11, "shortest_Å": 2.47, "mean_Å": 3.08}}, "charge_e": 0.58, "volume_Å³": 16.6, "moment_μB": 0.0, "atoms_near": "N -1.46 1.85 0.07; Ta -2.41 -0.06 -0.55; Ta 2.45 -0.59 0.80; N 1.44 0.76 2.14; N 2.35 -0.58 -1.22; Ta 0.00 -0.54 2.85; Ta 0.85 -0.36 -2.76; Ta -1.21 -2.55 -1.21; Ta -1.15 1.97 -2.10; Ta 2.30 1.63 -1.37; Ta 0.51 -2.88 1.25; Ta -2.16 -2.11 1.46; Ta -2.54 0.86 2.16; N 1.74 -1.79 2.50; N 0.93 1.82 -2.91"}, "moving_most_across_the_top": "N, 2.7 Å from the guest", "at_the_end": {"neighbours": {"N": {"count": 2, "shortest_Å": 2.28, "mean_Å": 2.36}, "Ta": {"count": 11, "shortest_Å": 2.55, "mean_Å": 3.09}}, "charge_e": 0.62, "volume_Å³": 16.5, "moment_μB": 0.0}, "jump_Å": 3.12, "neighbours_left_behind": 9, "other_atoms_that_moved_over_1_Å": ["Ta 1.2", "N 1.1", "Ta 1.0"], "band": [[0.0, 0.0], [0.1, 0.49], [0.5, 1.8], [1.3, 3.47], [2.5, 5.51], [3.1, 6.11], [3.1, 5.94]], "other_bands'_tops_eV": ["7.64", "5.72 (to no well)"], "moved_with_spin": false, "rise_in_the_cell's_pressure_from_start_to_top_GPa": 3.19}}], "run_times": ["a search for paths on the learned potential PET-MAD-S 1.6 (109 atoms): 4,305 s on 16 vCPUs (AMD EPYC).", "r²SCAN relaxations and elastic bands in our DFT code, for a guest in a void, 13 runs (109 atoms): 1,002 to 11,878 s each on 16 vCPUs (AMD EPYC, AMD EPYC 9755, Intel Xeon, Intel Xeon 6975P-C).", "searches for saddles and their ends with a learned potential, and not DFT, 11 runs (109 atoms): 33 to 116 s each on one shared H100.", "searches for lower electronic states, and single points in r²SCAN, PBEsol and RPBE, in our DFT code, 2 runs (109 atoms): 5,641 to 6,177 s each on 16 vCPUs (AMD EPYC, Intel Xeon 6975P-C).", "searches for lower electronic states, and single points in r²SCAN, PBEsol and RPBE, in our DFT code, 8 runs (108 to 109 atoms): 56 to 163 s each on one H100.", "r²SCAN relaxations and elastic bands in our DFT code, for a guest in a void, 7 runs (109 atoms): 41 to 145 s each on one H100.", "a search for paths on the learned potential PET-MAD-S 1.6, 2 runs (109 atoms): 1,239 to 2,208 s each on 4 vCPUs (AMD EPYC, AMD EPYC 9755).", "r²SCAN relaxation of an element's crystal in our DFT code (1 atoms): 9 s on 8 vCPUs (AMD EPYC).", "PBEsol relaxation of an element's crystal in our DFT code (1 atoms): 7 s on 8 vCPUs (AMD EPYC).", "RPBE relaxation of an element's crystal in our DFT code (1 atoms): 6 s on 8 vCPUs (AMD EPYC).", "searches for lower electronic states, and single points in r²SCAN, PBEsol and RPBE, in our DFT code, 2 runs (108 atoms): 59 to 64 s each on one H200."]}